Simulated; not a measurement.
{"formula": "Ba2P2S6", "space_group": "P2_1/c", "property": "point defect", "of": {"defect": "P vacancy"}, "method": {"name": "HSE06 supercell at one k-point, with the atoms held where r²SCAN+rVV10 left them after a search in PBEsol, and corrected for its size", "program": "VASP 6.6.1, with our DFT code for the band gap and the permittivities, and pydefect 0.10.1 for the correction", "known_error": "This sort of defect wasn't checked systematically, but donors' levels deeper than 0.1 eV were 0.3 eV from measured ones on average, and anion vacancies' 0.5 eV."}, "notes": ["Charges from +3 to −3 were calculated, in a supercell of 60 atoms whose images lie 10.1 Å apart. There, at one mean-value k-point, away from Γ, VASP relaxed 22 defect structures with PBEsol, and then, with r²SCAN+rVV10, the best at each charge that the defect held. A relaxation stops, often at its first step in the second functional, once it is predicted to gain under 4 meV more in the first or 8 meV in the second, and that gain is counted. One that runs out of steps may have up to 50 meV left. The size correction (after Kumagai and Oba) uses a static permittivity of 8.2 to 9.1 by axis.", "The remaining notes are on the crystal's structure and ground state.", "The gap in r²SCAN+rVV10 is typically 20 to 30% too narrow, by our tests."], "caution": "Some of these results are doubtful; see the notes after them.", "structure": {"cell": {"a": 6.738, "b": 7.568, "c": 11.951, "beta": 123.17}, "sites": [["Ba", "4e", 0.2103, 0.0932, 0.2497], ["P", "4e", 0.1067, 0.6154, 0.061], ["S", "4e", 0.1369, 0.2054, 0.9622], ["S", "4e", 0.283, 0.7023, 0.9784], ["S", "4e", 0.3136, 0.5265, 0.2508]], "relaxed_in": "r²SCAN+rVV10", "starting_structure": "a measured one from the Crystallography Open Database"}, "values": {"host_band_gap_eV": 4.3, "stable_charges": null, "transition_levels": [{"charges": "+3/+1", "above_valence_band_eV": 0.0, "below_conduction_band_eV": 4.29}, {"charges": "+1/-1", "above_valence_band_eV": null, "below_conduction_band_eV": null}, {"charges": "-1/-3", "above_valence_band_eV": null, "below_conduction_band_eV": null}]}, "ground_state": {"method": "r²SCAN+rVV10", "program": "our DFT code", "energy_above_hull_meV_per_atom": 0, "magnetic_order": "none"}, "notes_on_the_results": {"notes": ["VASP then ran HSE06 on seven of the defect's structures and on the perfect cell, with the atoms held. Those are the states that were stable in r²SCAN or might become so, and the hybrid hasn't tested any other charge. The valence-band top is the perfect cell's highest level, moved by r²SCAN's step from its k-point to the true top, and the gap of 4.3 eV is HSE06's by our DFT code.", "The study in r²SCAN has these doubts. At a charge of −3, but for the move of the conduction-band bottom to HSE06's, electrons are bound hardly more deeply than in the perfect crystal, if at all, and may lie on the host. So that charge isn't counted. A separate search, for the crystal's doping limits, found this defect lower, with a formation energy at the valence-band top of 10.78 eV at a charge of −3, 14.85 eV at −4 and 18.97 eV at −5. So which charges are stable isn't settled, nor is any level or energy that this undercuts. Whether a charge more negative than −1 is stable isn't known, since that turns on an energy that this method can't give. The hybrid ran only on its structures, so a level beside a charge of −1, −3, −4 and −5 isn't settled here either.", "As the Fermi level rises through the gap, the defect's charge seems to go from +3 to +1, then −1, then −3. (+3/+1) lies 0.00 eV above the valence-band top and 4.29 eV below the conduction-band bottom. It takes more than one electron at once (negative U), and there the charge +2 lies 0.28 eV higher. (+1/−1) isn't settled, and came out 2.26 eV above the valence-band top and 2.04 eV below the conduction-band bottom. It takes more than one electron at once (negative U), and there the charge 0 lies 0.33 eV higher. (−1/−3) isn't settled, and came out 3.59 eV above the valence-band top and 0.71 eV below the conduction-band bottom. It takes more than one electron at once (negative U), and there the charge −2 lies 0.30 eV higher.", "Counting from the valence-band top, the study from r²SCAN+rVV10's energies, in the same gap, has (+1/−1) at 2.25 eV; (−1/−3) at 3.47 eV. Not all of that study's levels are settled.", "At a charge of +1, one S atom nearby moves 1.8 Å, into the empty site, and then has 2 S at 2.02 Å and 1 P at 2.27 Å. At a charge of −1, one S atom nearby moves 1.3 Å, and then has 1 S at 2.09 Å, while 2 other S atoms move 0.7 to 1.0 Å, and 4 atoms have between them formed 1 P–S bond of 2.07 Å and 1 S–S bond of 2.09 Å. At a charge of +3, one S atom nearby moves 1.8 Å, and then has 2 S at 2.08 Å, while one other S atom moves 1.2 Å towards the site, and 5 atoms have between them formed 3 S–S bonds of 2.08 Å and 1 P–S bond of 2.21 Å. At a charge of −3, its 3 nearest S (at first 2.02 Å away) move by up to 0.4 Å outwards and 0.2 Å inwards, and its nearest P (at first 2.23 Å away) moves about 0.7 Å inwards, and 3 atoms have between them formed 2 P–S bonds of 2.24 Å.", "That near the valence-band top, and at so high a charge, (+3/+1) may not lie in the gap at all, given the error of the correction for the cell's size.", "At a charge of +1 it has in effect become S on P's site beside a vacancy of S. No barrier to that change was calculated, so a plain vacancy may persist, with other levels. Only the nearest neighbours are listed, so longer bonds may be left out.", "In the study in r²SCAN, the last hole at a charge of +3 is bound hardly more deeply, if at all, than one that traps itself in the perfect crystal, which gains perhaps 0.21 eV with its self-interaction avoided. So it may belong or pass to the host, and that charge may not be stable. HSE06 often makes so wide a gap too narrow, by a few tenths of an eV or, in the widest, by over 2 eV, so levels may lie further from one edge or both than is given, and one just inside the true gap may be missed."]}, "run_times": {"this_property": ["Our DFT code, r²SCAN single point (20 atoms, 24 k-points): 14 s on 4 vCPUs (AMD EPYC).", "Our DFT code, r²SCAN single point (20 atoms, 72 k-points): 11 s on 16 vCPUs (AMD EPYC).", "Our DFT code, r²SCAN single point with band energies, 2 runs (20 atoms, 24 k-points): 9 s (bands at 31 k-points) and 14 s (bands at 52 k-points) on 16 vCPUs (AMD EPYC).", "Our DFT code, r²SCAN single point with band energies (20 atoms, 36 k-points, bands at 4 k-points): 16 s on 4 vCPUs (AMD EPYC).", "Our DFT code, HSE06 single point with band energies (20 atoms, 12 k-points, bands at 5 k-points): 3.0 min on 16 vCPUs (AMD EPYC).", "Our DFT code, r²SCAN DFPT Γ-point phonons, permittivity and Born charges with their ground state (20 atoms, 24 k-points, further k-points of its own for the field's response): 62 s on 16 vCPUs (AMD EPYC).", "pydefect, finite-size charge corrections, 31 runs: 2 to 3 s each on 4 vCPUs (AMD EPYC), summing to 71 s.", "Its runs, timed or not, include those on the perfect crystal, and the semilocal search for the defect's structures."]}}